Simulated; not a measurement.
{"formula": "Sb2S3", "space_group": "C2/m", "property": "lattice thermal conductivity", "of": {"temperature_K": 600}, "method": {"name": "the phonons' Boltzmann equation with three-phonon, four-phonon and isotope scattering, and wave-like tunnelling between branches, on forces from r²SCAN+rVV10", "program": "The DFT code, phono3py 4.13 and FourPhonon 1.3, with our own scripts for the force constants", "known_error": "In our tests near 300 K, some in PBEsol, crystals that were too anharmonic for this method or had imaginary modes came out at 0.3 to 4 times the measured value."}, "notes": ["An element's sites are numbered in the order in which the structure lists them.", "Wavevectors q are in the reciprocal axes of the conventional cell.", "The values leave out spin–orbit coupling.", "The remaining notes are on the crystal's structure and ground state.", "The gap in r²SCAN+rVV10 is typically 20 to 30% too narrow, by our tests."], "caution": "Some of these results are doubtful; see the notes after them.", "values": {"conductivity_W_per_m_K": null}, "structure": {"cell": {"a": 14.374, "b": 3.793, "c": 9.482, "beta": 97.82}, "sites": [["Sb", "4i", 0.0068, 0, 0.2928], ["Sb", "4i", 0.2461, 0, 0.6832], ["S", "4i", 0.1509, 0, 0.1715], ["S", "4i", 0.3533, 0, 0.5034], ["S", "4i", 0.4301, 0, 0.1468]], "relaxed_in": "r²SCAN+rVV10", "starting_structure": "a guess, made by putting other elements into another crystal's structure, and relaxing or resizing it with learned potentials"}, "ground_state": {"method": "r²SCAN+rVV10", "program": "dft", "energy_above_hull_meV_per_atom": 41, "magnetic_order": "none"}, "notes_on_the_results": {"notes": ["The conductivity isn't settled, since at 600 K the calculated widths of its phonons are on average 10.4% of their frequencies, and we trust this perturbation theory only up to 8%. The fitted force constants give no imaginary phonon.", "Much of the heat would pass by tunnelling between modes, which this method overestimates in a crystal of weakly bound layers, chains or molecules. The solution itself came to 1.04 W/(m K), as a mean over directions. That and the figures below may be far off, and count as no values. In our tests, crystals that were too anharmonic mostly came out at 0.4 to 0.9 times their measured conductivities, but CuI at 4 times. The force constants were fitted to the forces in 142 randomly displaced supercells, with Born charges found by perturbation theory with r²SCAN.", "By direction, the solution came to 0.60 W/(m K) along a, 2.14 along b and 0.34 along c, and its principal values are 0.32, 0.65 and 2.14. The lowest lies 16° from c. The lowest isn't settled, since much of it is tunnelling between modes, which this method overestimates across weakly bound layers or chains. The middle principal value, 0.65, may be too high, since 33% of it is tunnelling between modes, which this method overestimates across weakly bound chains or molecules.", "The heat capacity is 1.59 MJ/(m³ K). In displacements as large as classical thermal motion's, the cubic forces are 24% of the harmonic ones. The strongest bonds set that figure, which says little of a loosely held atom. Over all the modes, most of which carry little heat, the phonons' widths are on average 10.4% of their frequencies. Four-phonon collisions make 21% of the scattering of those that carry the heat.", "Half of the heat is carried by phonons below 33 cm⁻¹, and nine tenths below 102, in a spectrum that reaches 348. Half is carried by free paths of over 7.5 nm, in modes that hold 1.9% of the heat capacity. Half is carried by phonons that are faster than 1.9 km/s, and half by those that live longer than 3.3 ps. These medians follow whichever modes still carry the heat, so more scattering can raise them.", "By frequency, in steps of 20 cm⁻¹ from zero, the shares of the heat are 22, 32, 16, 15, 4, 2, 2 and 2%, with 5% above 160. By branch, counted from the lowest at each wavevector, the first 6 carry 25, 19, 21, 4, 5 and 3%, and the other 24 together 23%.", "These are the 8 modes with the largest shares of the heat on this mesh of 1,050 wavevectors, each with its number of equivalent wavevectors, its frequency, speed and lifetime, and their joint share: branch 3 at q = (0, 1/15, 0), ×2, 27 cm⁻¹, 4.4 km/s, 12 ps, 2.1%; branch 3 at q = (0, 1/15, 1/7), ×4, 29 cm⁻¹, 3.9 km/s, 8.2 ps, 1.7%; branch 3 at q = (0, 0, 1/7), ×2, 12 cm⁻¹, 2.4 km/s, 41 ps, 1.7%; branch 3 at q = (1/5, 1/15, 0), ×4, 29 cm⁻¹, 3.9 km/s, 6.9 ps, 1.4%; branch 3 at q = (1/5, 1/15, −1/7), ×4, 28 cm⁻¹, 4.0 km/s, 7.2 ps, 1.4%; branch 2 at q = (0, 1/15, 1/7), ×4, 14 cm⁻¹, 2.1 km/s, 19 ps, 1.1%; branch 3 at q = (1/5, 0, 0), ×2, 12 cm⁻¹, 2.5 km/s, 26 ps, 1.1%; branch 2 at q = (0, 1/15, 0), ×2, 13 cm⁻¹, 2.5 km/s, 18 ps, 1.0%. The modes nearest Γ also stand for the longer waves that the mesh misses, so their shares, and those of the lowest frequencies, depend on the mesh. The four-phonon rates are sampled at random, so the lifetime and share of a mode that is scattered mostly that way can be far off.", "It would be 27% higher without four-phonon scattering, the same with one isotope of each element, and 4% lower by relaxation times, which treat every collision as resisting the flow. Tunnelling between modes gives 23% of it, or 0.24 W/(m K), which is left out of the shares of the heat above. Our own correction for the longest sound waves, which phono3py's mesh samples poorly, gives 7% of the conductivity. In grains of 100 nm, whose walls scatter every phonon, it is 0.94 W/(m K), or 90% as much. Of the heat in those grains, tunnelling aside, half is carried below 42 cm⁻¹ and nine tenths below 111, and the lowest three branches carry 61%. Tunnelling isn't calculated again for the mean values without four-phonon scattering, with one isotope of each element and in grains, but is held at 0.24 W/(m K).", "By the fitted force constants, the lowest optical mode at Γ is 40 cm⁻¹, moving the atoms mostly along b, with 97% of its kinetic energy on Sb (97% on Sb2); and the lowest mode of the waves that double the cell, at q = (0, 0, 1/2), is 9 cm⁻¹, moving the atoms mostly along a, with 76% of its kinetic energy on Sb (38% on Sb1 and 38% on Sb2) and 24% on S. Under 40 cm⁻¹ the fit can be off by tens of cm⁻¹, and can hide a weak instability.", "At 600 K its phonons are strongly damped. Heat then also shifts their frequencies, which is left out, and can change the value by a third or more.", "In its harmonic spectrum, by frozen waves, a mode at Γ or on the zone's boundary is too soft, beside the calculation's noise, to be sure of its frequency or that it's real.", "The remaining notes are on the crystal's structure and ground state.", "Started from a learned potential's guess instead, DFT relaxes the crystal into another form, with space group C2/m and 24.91 Å³ per atom, which is 13 meV per atom lower.", "The crystal lies 41 meV per atom above another structure of this formula, one from the Materials Project in space group Pnma."]}, "run_times": {"this_property": ["Drawing of randomly displaced supercells: 1 s on 4 vCPUs (AMD EPYC).", "r²SCAN+rVV10 single point, 146 runs: from 6 s (30 atoms, 2×2×2 k-mesh) to 29 s (50 atoms, 18 k-points) on 16 vCPUs, summing to 31 min.", "r²SCAN DFPT permittivity and Born charges with their ground state (10 atoms, 108 k-points, further k-points of its own for the field's response): 33 s on 16 vCPUs (AMD EPYC).", "phono3py and FourPhonon, phonon Boltzmann transport with three-phonon scattering and randomly sampled four-phonon processes, after a fit of force constants to given forces (10 atoms, 1,050 three-phonon q-points): 4.3 min on 16 vCPUs (AMD EPYC).", "Together these used 9.6 vCPU-hours."]}}